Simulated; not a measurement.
{"formula": "C14H18N4", "space_group": "Pc", "property": "orbital make-up of the electronic states", "method": {"name": "r²SCAN+rVV10, with Löwdin's projections of the states", "program": "our DFT code", "known_error": "In our tests on 61 crystals, our DFT code and VASP agreed within 0.05 eV on a centre and 1 point on a share nine times in ten, but another choice of orbitals often changes a share by 10 to 60% of itself, and typically moves a centre by 0.1 eV, or by 0.3 for an early metal's d and 0.7 for a metal's p."}, "notes": ["Our DFT code projects the states on free atoms' orbitals, made orthogonal by Löwdin's method, and our own script averages over energy, so counts and shares are approximate.", "A shell's centre is the mean energy of the middle 80% of its filled states, over all its element's atoms, and its marks are the means around their 10% and 90% points. Its count includes its share of the bonds, so a formally empty shell has one too.", "Energies are from the valence-band top, and states are counted down to −12 eV. A shell may have gaps between its marks, so its centre is a mean and needn't be a level. Weight in a distant band can pull a mark far out, and the centre too.", "The shares of the highest filled and the lowest empty state are means over any states that are degenerate with them. Those within 0.3 eV can differ, since a flatter band nearby can outweigh that state.", "The rest of the states lies in shells that aren't named, such as most elements' outer s, or in no orbital, as between the atoms.", "The remaining notes are on the crystal's structure and ground state.", "In a crystal of molecules, the gap in r²SCAN+rVV10 was typically 35 to 45% narrower than by G₀W₀ in our tests."], "caution": "Some of these results are doubtful; see the notes after them.", "structure": {"cell": {"a": 7.336, "b": 6.477, "c": 13.686, "beta": 110.19}, "sites": [["C", "2a", 0, 0.0209, 0], ["C", "2a", 0.0529, 0.2519, 0.6478], ["C", "2a", 0.0689, 0.0608, 0.6042], ["C", "2a", 0.0687, 0.2215, 0.0081], ["C", "2a", 0.143, 0.2807, 0.7541], ["C", "2a", 0.1775, 0.0987, 0.17], ["C", "2a", 0.2501, 0.1212, 0.8177], ["C", "2a", 0.2683, 0.0704, 0.2768], ["C", "2a", 0.4302, 0.3474, 0.5226], ["C", "2a", 0.5902, 0.3371, 0.7085], ["C", "2a", 0.6275, 0.369, 0.112], ["C", "2a", 0.6466, 0.465, 0.8069], ["C", "2a", 0.6978, 0.2388, 0.2102], ["C", "2a", 0.8962, 0.0791, 0.4028], ["H", "2a", 0.0509, 0.3351, 0.9477], ["H", "2a", 0.128, 0.4285, 0.788], ["H", "2a", 0.2724, 0.3887, 0.1282], ["H", "2a", 0.3185, 0.1464, 0.9007], ["H", "2a", 0.3509, 0.1929, 0.3263], ["H", "2a", 0.3289, 0.2278, 0.5276], ["H", "2a", 0.3552, 0.4486, 0.4571], ["H", "2a", 0.489, 0.2164, 0.7123], ["H", "2a", 0.5138, 0.4737, 0.3167], ["H", "2a", 0.5536, 0.275, 0.5071], ["H", "2a", 0.5524, 0.2683, 0.0462], ["H", "2a", 0.5795, 0.1412, 0.2168], ["H", "2a", 0.7202, 0.2637, 0.7007], ["H", "2a", 0.7208, 0.3709, 0.8753], ["H", "2a", 0.7531, 0.4356, 0.0968], ["H", "2a", 0.8119, 0.1368, 0.2037], ["H", "2a", 0.8659, -0.0178, 0.3338], ["H", "2a", 0.9726, 0.3749, 0.598], ["N", "2a", 0.1725, 0.2693, 0.1094], ["N", "2a", 0.4941, 0.468, 0.6184], ["N", "2a", 0.7766, 0.3676, 0.3025], ["N", "2a", 0.8542, 0.2734, 0.3979]], "relaxed_in": "r²SCAN+rVV10", "starting_structure": "a measured one from the Crystallography Open Database"}, "values": {"filled_shells": {"C 2p": {"electrons_per_atom": 2.8, "centre_eV": -5.77, "lower_mark_eV": -9.7, "upper_mark_eV": -2.1}, "H 1s": {"electrons_per_atom": 0.7, "centre_eV": -6.26, "lower_mark_eV": -10.1, "upper_mark_eV": -3.2}, "N 2p": {"electrons_per_atom": 3.2, "centre_eV": -5.0, "lower_mark_eV": -9.5, "upper_mark_eV": -0.9}}, "shares_within_0.3_eV_of_the_valence_band_top_percent": {"C 2p": 45, "N 2p": 45, "H 1s": 6, "the rest": 4}, "shares_within_0.3_eV_of_the_conduction_band_bottom_percent": {"C 2p": 76, "N 2p": 17, "H 1s": 2, "the rest": 6}, "shares_of_the_highest_filled_state_percent": {"N 2p": 49, "C 2p": 41, "H 1s": 7, "the rest": 4}, "shares_of_the_lowest_empty_state_percent": {"C 2p": 77, "N 2p": 15, "H 1s": 2, "the rest": 6}}, "ground_state": {"method": "r²SCAN+rVV10", "program": "our DFT code", "energy_above_hull_meV_per_atom": 186, "magnetic_order": "none"}, "notes_on_the_results": {"notes": ["What a shell has below the lowest energy that is counted, as in the 2s bands of N, O and F, is left out, so its count can be short. That limit may run through a band here, so the marks and centres of H 1s may depend on it.", "The remaining notes are on the crystal's structure and ground state.", "Its volume ends 6% smaller than in the measured structure from which it began. The calculation leaves out thermal and zero-point expansion."]}, "run_times": {"this_property": ["Our DFT code, r²SCAN+rVV10 single point with density of states (72 atoms, 48 k-points, 360-point k-mesh for the density of states): 7.3 min on 16 vCPUs (Intel Xeon)."]}}